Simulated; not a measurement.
{"material": "amorphous Zr₆₇Hf₂₅Si₈ oxide", "nominal_atomic_percent": {"Hf": 8.33, "O": 66.67, "Si": 2.67, "Zr": 22.33}, "how_its_cells_were_made": "The learned potential PET-MAD-S 1.6 cooled 6 melts of about 100 atoms (starting temperature 4000 to 4500 K) at 88 to 99 K/ps, with its pressure corrected to DFT's, to 45% of their starting temperature, and then to 300 K in a few ps. VASP, in r²SCAN+rVV10 without spin, then relaxed each glass's atoms and volume at 0 K. Springs kept the hot anions from pairing. So fast a quench leaves more disorder than a real glass has, and the composition may really crystallise or unmix.", "cell": "Number 2 of 6. One cell's values scatter about the glass's.", "atoms_in_the_cell": {"Hf": 9, "O": 68, "Si": 2, "Zr": 23}, "structure": {"method": "A learned potential's quench, last relaxed in r²SCAN+rVV10 by our DFT code.", "cubic_cell_side_angstrom": 10.786, "positions_angstrom": {"Hf": [[4.82, 0.08, 5.07], [9.6, 8.66, 0.41], [7.86, 2.99, 1.77], [3.42, 6.18, 9.91], [4.97, 9.54, 8.64], [10.74, 0.72, 1.07], [2.33, 2.73, 6.42], [1.31, 3.27, 2.96], [4.74, 2.67, 8.54]], "O": [[1.61, 4.94, 10.0], [3.35, 0.96, 6.3], [5.91, 3.69, 1.84], [8.81, 8.19, 4.21], [4.27, 7.27, 5.18], [5.14, 4.56, 4.19], [4.65, 4.87, 8.72], [8.4, 0.09, 4.63], [2.45, 7.7, 0.06], [7.54, 3.75, 6.45], [10.26, 8.27, 9.33], [3.13, 5.45, 1.03], [6.03, 9.49, 1.97], [0.81, 7.76, 3.37], [9.36, 0.44, 10.27], [9.95, 4.27, 6.98], [0.25, 10.16, 5.07], [5.92, 6.89, 2.76], [10.31, 5.99, 4.72], [6.34, 1.12, 6.06], [3.85, 0.17, 1.34], [0.61, 10.25, 8.08], [6.74, 1.45, 0.78], [8.22, 7.86, 1.85], [3.09, 10.02, 4.57], [7.27, 5.75, 8.44], [9.63, 5.58, 9.34], [1.23, 1.12, 10.23], [10.24, 6.84, 7.15], [9.54, 10.01, 2.02], [4.18, 2.79, 10.48], [10.53, 3.04, 4.39], [0.93, 1.17, 2.89], [7.79, 3.08, 3.91], [5.02, 7.33, 8.65], [2.1, 4.8, 6.75], [6.69, 2.9, 8.92], [5.25, 9.69, 6.72], [4.87, 8.9, 10.74], [0.72, 1.51, 6.56], [5.23, 0.75, 9.09], [3.5, 8.45, 2.29], [10.49, 6.91, 0.98], [2.65, 2.65, 8.44], [4.44, 3.31, 6.48], [6.33, 9.31, 4.58], [0.62, 5.09, 2.25], [1.97, 6.94, 8.53], [0.41, 2.93, 0.99], [0.04, 3.29, 9.1], [8.75, 1.73, 8.1], [7.85, 8.03, 10.15], [7.82, 5.79, 4.37], [2.94, 2.89, 1.82], [7.18, 10.05, 8.5], [8.62, 3.4, 10.63], [5.36, 6.09, 0.3], [7.2, 7.82, 6.68], [2.95, 6.03, 3.49], [0.65, 9.59, 0.41], [1.66, 8.26, 6.01], [9.23, 9.14, 6.86], [5.56, 5.74, 6.45], [2.54, 3.5, 4.55], [8.84, 4.86, 1.92], [9.24, 1.64, 2.29], [3.02, 9.63, 8.3], [5.18, 1.54, 3.67]], "Si": [[4.43, 9.49, 1.44], [5.7, 5.96, 8.05]], "Zr": [[9.07, 4.34, 5.16], [8.66, 7.52, 8.24], [10.65, 1.28, 8.61], [6.39, 7.08, 4.97], [9.52, 6.51, 2.95], [2.72, 8.12, 4.25], [7.84, 9.6, 3.11], [2.12, 2.92, 10.45], [1.82, 10.35, 6.44], [4.77, 5.33, 2.26], [6.2, 2.95, 5.15], [1.75, 6.79, 1.76], [7.41, 9.98, 6.43], [3.7, 5.23, 5.4], [10.17, 1.03, 4.21], [0.64, 5.37, 8.08], [10.43, 8.08, 5.53], [6.43, 7.64, 0.78], [10.22, 4.65, 0.31], [7.38, 1.06, 9.58], [4.76, 1.95, 1.57], [1.45, 8.8, 9.38], [8.49, 3.89, 8.43]]}}, "density": {"method": "The volume that VASP's r²SCAN+rVV10 gave after the learned potential's quench.", "known_error": "It was 4% from the measured density (root mean square) in 45 oxide glasses and dense films.", "g_per_cm3": 6.42}, "thermal_conductivity": {"method": "Calculated by the harmonic theory of Allen and Feldman, in r²SCAN+rVV10 without spin, by our plane-wave PAW DFT code. That relaxed the cell's atoms again at its volume, to 0.003 eV/Å, and found its force constants by perturbation theory, at 500 eV and Γ. They were interpolated to 4×4×4 wavevectors, with the long-ranged forces of the Born charges. A mode's diffusivity sums its couplings to the others by the heat flux, and we gave that sum's delta function a Gaussian's standard deviation of 1.1 meV, which is four spacings of the lower half of the modes. The modes have Bose–Einstein statistics, and the structure is frozen at every temperature. Anharmonicity, the long free paths of sound waves, any electrons' heat and a film's interfaces are left out.", "known_error": "It usually reads low, and it failed its check on films. For about 55 bulk oxide glasses at room temperature, it gave a median 0.8 of the measured value, and 0.65 to 1.1 for eight in ten. About a quarter of those were measured as diffusivities, which we multiplied by our own heat capacities. For 19 oxide and nitride films the median was 0.8 too, but that range was 0.5 to 1.6, and it predicted the changes between one laboratory's films no better than assuming none. In–Zn and In–Ga–Zn oxides read 0.45 to 0.75, and no oxide of Hf or Zr could be checked. Other temperatures are nearly unchecked, and the cold values can be much lower still, as Si₃N₄'s was at 100 K.", "at_300_k_w_per_m_k": 0.929, "along_x_y_and_z_at_300_k_w_per_m_k": [0.941, 0.858, 0.988], "by_temperature_w_per_m_k": {"100 K": 0.435, "150 K": 0.624, "200 K": 0.762, "250 K": 0.86, "300 K": 0.929, "400 K": 1.01, "500 K": 1.06, "600 K": 1.09}}, "dielectric_response": {"method": "Perturbation theory in r²SCAN+rVV10 by our DFT code, on a shifted 2×2×2 mesh, with the ions' part from the harmonic modes at Γ. One soft mode can dominate that part in a cell.", "known_error": "These weren't themselves checked against measurements. In 356 oxide cells both constants were a median 2% above those of a method in VASP, whose static constant erred by about 25% against measured oxides. That one was 1.6 to 1.8 times too high for five of nine films with much La or Zr, and only 0.4 to 0.6 of the four highest measured constants, those of Nb₂O₅, SrTa₂O₆, LaLuO₃ and a bismuth borate.", "electronic_dielectric_constant": 4.54, "static_dielectric_constant": 21.1, "mean_born_charges_e": {"Hf": 5.17, "O": -2.52, "Si": 3.7, "Zr": 5.1}}, "run_times": ["r²SCAN+rVV10 relaxation, perturbation theory with a field and Allen–Feldman sums in our DFT code (102 atoms): 655 s on 16 vCPUs (AMD EPYC)."]}